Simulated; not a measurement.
{"formula": "BaAl2(CO3)2(OH)4·3H2O", "space_group": "P-1", "property": "refractive index and optical absorption", "method": {"name": "r²SCAN+rVV10 by independent particles, moved to HSE06's gap, without excitons, local fields, phonons or spin–orbit coupling", "program": "dft", "known_error": "In our tests on 54 crystals with direct gaps over 1.2 eV, it missed the refractive index measured below the gap by 3% on average, while Abbe numbers were about a quarter too high, and absorption near the edge was often only half the measured."}, "notes": ["The onsets share the error of HSE06's gap. In our tests on 19 crystals other than halides to which it gave over 6 eV, HSE06 missed the measured gap, mostly an edge of absorption, by 0.65 eV on average, and was usually too narrow.", "The remaining notes are on the crystal's structure and ground state.", "The gap in r²SCAN+rVV10 is typically 20 to 30% too narrow, by our tests."], "values": {"refractive_index_at_long_wavelengths": 1.59, "electronic_permittivity": 2.52, "refractive_index_at_589_nm": 1.6, "refractive_index_at_589_nm_by_polarisation": {"perpendicular to the ac plane": 1.54, "nearly perpendicular to the bc plane": 1.62, "at 5° from c": 1.63}, "birefringence_at_long_wavelengths": 0.08, "birefringence_at_589_nm": 0.084, "abbe_number": 78, "onset_of_direct_absorption_at_1_per_μm_eV": 7.85, "onset_above_band_gap_eV": 0.46, "onset_of_direct_absorption_at_10_per_μm_eV": 8.34, "direct_absorption_at_589_nm_per_μm": 0, "efficiency_of_an_ideal_solar_cell_0.5_μm_thick_by_direct_absorption_percent": 0.0}, "measured": ["Measured: refractive index 1.594 (hydrodresserite, at 589 nm, middle principal value).", "Measured: refractive index 1.595 (hydrodresserite, at 589 nm, greatest principal value).", "Measured: refractive index 1.502 (hydrodresserite, at 589 nm, least principal value)."], "structure": {"cell": {"a": 5.633, "b": 9.577, "c": 10.229, "alpha": 116.02, "beta": 95.12, "gamma": 93.28}, "sites": [["Ba", "2i", 0.2238, 0.1368, 0.6712], ["Al", "1a", 0, 0, 0], ["Al", "1c", 0, 0.5, 0], ["Al", "1d", 0.5, 0, 0], ["Al", "1e", 0.5, 0.5, 0], ["H", "2i", 0.0598, 0.214, 0.4039], ["H", "2i", 0.0959, 0.5196, 0.7039], ["H", "2i", 0.1545, 0.7481, 0.499], ["H", "2i", 0.2003, 0.7848, 0.8046], ["H", "2i", 0.2367, 0.4221, 0.417], ["H", "2i", 0.236, 0.2829, 0.0009], ["H", "2i", 0.2542, 0.7061, 0.9657], ["H", "2i", 0.2959, 0.2143, 0.1708], ["H", "2i", 0.347, 0.5601, 0.6781], ["H", "2i", 0.4301, 0.3284, 0.4457], ["C", "2i", 0.28, 0.9568, 0.2281], ["C", "2i", 0.3107, 0.5982, 0.2779], ["O", "2i", 0.0417, 0.8275, 0.546], ["O", "2i", 0.0716, 0.9624, 0.1672], ["O", "2i", 0.0939, 0.5713, 0.2122], ["O", "2i", 0.1819, 0.5764, 0.6596], ["O", "2i", 0.2223, 0.8619, 0.9073], ["O", "2i", 0.2293, 0.3558, 0.9566], ["O", "2i", 0.2598, 0.6253, 0.9985], ["O", "2i", 0.2741, 0.1492, 0.0646], ["O", "2i", 0.2973, 0.9379, 0.3437], ["O", "2i", 0.3063, 0.3242, 0.3693], ["O", "2i", 0.3496, 0.6493, 0.4161], ["O", "2i", 0.4729, 0.9698, 0.1715], ["O", "2i", 0.493, 0.572, 0.2054]], "relaxed_in": "r²SCAN+rVV10", "starting_structure": "a calculated one from the Materials Project"}, "ground_state": {"method": "r²SCAN+rVV10", "program": "dft", "energy_above_hull_meV_per_atom": 0, "magnetic_order": "none"}, "notes_on_the_results": {"notes": ["Every transition is moved up by 1.36 eV, which makes the least direct gap 7.39 eV, as in HSE06. That is also its band gap.", "The transition across r²SCAN+rVV10's least direct gap, at Γ, is forbidden or nearly so: its Kane energy 2|p|²/m is under 0.01 eV. The first transition at that point whose mean Kane energy is 1 eV or more lies 1.05 eV higher.", "Direct absorption that is under 1 per μm, but can still matter in a thick piece, begins at the least direct gap of 7.39 eV.", "Some polarisation reaches 1 per μm at 7.81 eV, and at 8.09 eV all of them do, a spread of 0.28 eV. The first polarisation lies at 47° from c and the last along a, 48° apart.", "Up to 14 eV, the mean ε₂, smoothed, has a peak of 2.9 at 9.0 eV."]}, "run_times": {"this_property": ["HSE06 single point with band energies (56 atoms, 12 k-points, bands at 4 k-points): 39 s on 16 vCPUs (AMD EPYC).", "r²SCAN+rVV10 single point with independent-particle optics, 2 runs (56 atoms, 45 k-points): 33 s (1 k-point for the optics, 103 empty bands) and 13 min (143 empty bands) on 16 vCPUs (AMD EPYC).", "Together these used 3.8 vCPU-hours."]}}